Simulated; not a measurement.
{"formula": "K3NpO4(O2)2", "space_group": "P2_1/c", "property": "magnetic ground state among collinear orders", "method": {"name": "r²SCAN", "program": "dft", "known_error": "On insulators without a U in our tests, it told rightly whether a magnet has a net moment or is an antiferromagnet in 124 of 135, missed measured ordered moments by 0.4 μB on average, and gave an order to 9 of 22 that really have none."}, "notes": ["The moments are spins alone, and a site's is that within a sphere whose radius is about 0.4 of its atom's shortest bond.", "A label such as O3 counts that element's sites, in the structure's order.", "The values with spin–orbit coupling rest on a further run, with no atom moved and the spins started along c. All the others leave it out.", "Where the moments lie on non-metals, the gap in r²SCAN can be far narrower than a hybrid functional's."], "caution": "Some of these results are doubtful; see the notes after them.", "values": {"magnetic_order": "antiferromagnetic", "kind_of_order_is_decided_in_this_method": true, "net_moment_μB_per_formula_unit": 0.0, "site_moments_μB": {"Np": [0.03, -0.03], "O3": [0.28, -0.28], "O4": [0.33, -0.33]}, "with_spin_orbit": {"sizes_of_spin_moments_μB": {"O": {"from": 0.01, "to": 0.33}}}, "without_it_on_the_same_k_points": {"sizes_of_spin_moments_μB": {"O": {"from": 0.01, "to": 0.33}}}, "list_of_orders": [{"order": "the ground state's order (spins opposed in all of the O3–O4 pairs at 2.91 Å, none at 4.41 Å and none of the O3–O3 pairs at 4.87 Å)", "energy_meV_per_magnetic_atom": -0.1}, {"order": "spins opposed in all of the O3–O4 pairs at 2.91 Å, all at 4.41 Å and none of the O3–O3 pairs at 4.87 Å", "energy_meV_per_magnetic_atom": -0.1}, {"order": "parallel spins", "energy_meV_per_magnetic_atom": 0}]}, "structure": {"cell": {"a": 6.644, "b": 8.766, "c": 8.243, "beta": 119.41}, "sites": [["K", "2a", 0, 0, 0], ["K", "4e", 0.4286, 0.2242, 0.4299], ["Np", "2c", 0, 0, 0.5], ["O", "4e", 0.1088, 0.2016, 0.5527], ["O", "4e", 0.1731, 0.5339, 0.8796], ["O", "4e", 0.3185, 0.5776, 0.3001], ["O", "4e", 0.4849, 0.0228, 0.1806]], "relaxed_in": "r²SCAN", "starting_structure": "a calculated one from the Alexandria database"}, "ground_state": {"method": "r²SCAN", "program": "dft", "energy_above_hull_meV_per_atom": 55}, "notes_on_the_results": {"notes": ["By their coarse meshes of k-points, the list's energies can be several meV off.", "Spins are parallel out to 1.33 Å, and opposed in all of the O3–O4 pairs at 2.90 Å and in all of the O4–O4 pairs at 3.11 Å.", "This is the lowest state found from 13 collinear starts. The list's distances and energies, per magnetic atom, are from rougher runs with fewer k-points, on the structure relaxed from parallel spins. With the two compared states relaxed and with the full k-points, this state lies 1.3 meV per magnetic atom below parallel spins. The list leaves out further states, from +0.2 up. The atoms that count as magnetic here are half of the O."]}}